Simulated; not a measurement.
{"formula": "CdGeAs2", "space_group": "I-42d", "property": "the electronic and static permittivities, Born charges and optical vibrations at Γ", "method": {"name": "the dielectric response, starting from the crystal as relaxed in HSE06+D3", "program": "our DFT code", "as_run": ["Our DFT code calculated the response to a field and the vibrations at Γ by perturbation theory in HSE06+D3, for the relaxed crystal. The force constants come from a coarser k-mesh than usual, and are corrected by the change that r²SCAN shows between the two."], "in_general": "Perturbation theory gives the electronic permittivity and, except in most magnets, the Born charges. Where it can't take the ground state's functional, another stands in. Harmonic vibrations give the ions' part. Against measurements, r²SCAN's electronic permittivity was typically 5% off (HSE06's 2%), at worst 31% high or 66% low, and the top frequency 3%. Across 120 crystals, r²SCAN's static permittivity was typically 4% off below 20, and 21% above. Our DFT code gives the electrons' response and force constants. A repeat uses VASP. Our own scripts take slopes where runs give only forces or Berry phases, impose symmetry and sum rules, find the modes, and apply Gonze and Lee's formulas."}, "notes": ["Our DFT code calculated the response to a field and the vibrations at Γ by perturbation theory in HSE06+D3, for the relaxed crystal. The force constants come from a coarser k-mesh than usual, and are corrected by the change that r²SCAN shows between the two."], "caution": "Some of these results are doubtful; see the notes after them.", "values": {"electronic_permittivity": null, "static_permittivity": null, "refractive_index": null, "birefringence": null, "lowest_optical_vibration_at_Γ_in_cm⁻¹": null, "highest_vibration_at_Γ_without_the_longitudinal_shift_in_cm⁻¹": null, "highest_vibration_at_Γ_with_the_longitudinal_shift_in_cm⁻¹": null}, "structure": {"cell": {"a": 5.902, "c": 11.139}, "sites": [["Cd", "4a", 0, 0, 0], ["Ge", "4b", 0, 0, 0.5], ["As", "8d", 0.2786, 0.25, 0.125]], "relaxed_in": "HSE06+D3", "starting_structure": "a calculated one from the Materials Project"}, "notes_on_the_results": {"notes": ["This tool's values are printed only as calculated, and are too unsure to count as results. The response to a field didn't converge with the k-points of our usual mesh, and no finer one was run.", "Electronic permittivity ε∞, with the ions held: 11.13 in the plane of a and b and 11.51 along c, with a mean of 11.26. Well below the gap and above the vibrations, the mean gives a refractive index of 3.355, and the birefringence is 0.056, with the higher index for a field along c.", "Born charges in e, as means over directions: Cd +2.06 (principal values +1.76, +2.21 and +2.21), Ge +1.95, As −2.01.", "Static permittivity, with the ions free and the cell held: 13.1 in the plane of a and b and 13.2 along c, with a mean of 13.1. Of the 1.88 that the ions add to the mean, 0.47 comes from the vibration at 287 cm⁻¹ (kinetic energy 52% Ge and 48% As), 0.36 from that at 211 cm⁻¹ (72% As and 24% Cd) and 0.34 from that at 166 cm⁻¹ (50% Cd, 29% Ge and 21% As). The polar vibrations' mean frequency, weighted by what each adds and taken over inverse squares, is 202 cm⁻¹. That leaves out those under 96 cm⁻¹, which together add only 0.04.", "Optical vibrations at Γ, without the longitudinal shift, in cm⁻¹: 45* (×2), 74*, 75, 96* (×2), 166* (×2), 193, 201, 202, 209* (×2), 211*, 221, 270, 271* (×2), 286*, 287* (×2). Those marked * are infrared-active. The lowest one's kinetic energy is 60% Cd and 34% As, and the highest one's 52% Ge and 48% As. With the field that a long polar wave brings, the highest frequency in any direction is 297 cm⁻¹."], "on_the_method": {"caveats": ["This tool's values are printed only as calculated, and are too unsure to count as results."]}}, "run_times": {"this_calculation": ["Our DFT code, HSE06+D3 DFPT Γ-point phonons with their ground state (8 atoms, 32 k-points): 7.2 min on 16 vCPUs (AMD EPYC).", "Our DFT code, r²SCAN DFPT Γ-point phonons with their ground state (8 atoms, 32 k-points): 1.8 min on 4 vCPUs (AMD EPYC).", "Our DFT code, r²SCAN DFPT Γ-point phonons with their ground state (8 atoms, 200 k-points): 2.8 min on 16 vCPUs (AMD EPYC).", "Our DFT code, HSE06 single point (8 atoms, 75 k-points): 38 s on 16 vCPUs (AMD EPYC).", "Our DFT code, HSE06 DFPT permittivity and Born charges with their ground state (8 atoms, 75 k-points): 8.8 min on 32 vCPUs (Intel Xeon).", "Together these used 7.6 vCPU-hours."]}}